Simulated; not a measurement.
{"reaction": "SiMe3(NHSiMe3) + NH3 → SiMe2(NH2)(NHSiMe3) + CH4", "what": "Exchange of Me in hexamethyldisilazane (HMDS) with NH3, in the gas", "ligands": {"Me": "methyl", "NHSiMe3": "trimethylsilylamido", "NH2": "amido"}, "about": "Each species is calculated as one uncharged molecule in vacuum, in its lowest form found, whatever its form in a real solid, liquid or vapour. Molecules are chosen to fill series, and some have never been made.", "series": ["Exchange of Me in SiMe3Z with NH3, in the gas", "Exchange of Me in SiMe3(NHSiMe3) with a co-reactant, in the gas"], "method": {"program": "Our DFT code, in Gaussian basis sets, with all electrons and scalar relativity (X2C).", "structures": "Shapes, conformers and spins were searched with the learned potential OrbMol-v2. The lowest few of each spin were then relaxed in PBE0-D3(BJ), which also gave the harmonic vibrations. That used x2c-TZVPPall on C and H, and the energies' basis on other atoms.", "energies": "Single points on those structures, each with a search for lower electronic states, in x2c-TZVPPall (quadruple zeta from K on) with added diffuse functions, and with no counterpoise correction. Open shells are unrestricted, and so is a singlet where that lowers it. Each species has the spin that is lowest in ωB97M-V, which is the main method. ωB97M(2) is a double hybrid.", "CCSD(T)": "On restricted Hartree–Fock orbitals, in x2c-TZVPPall, plus MP2's change on going to x2c-QZVPPall with added diffuse functions. Hf to Hg instead have cc-pwCVTZ-PP and cc-pwCVQZ-PP, with core potentials. The valence is correlated, with any shells just under it, and the rest is frozen. It isn't extrapolated to a complete basis.", "ωB97M-V in PySCF": "A repeat in a second code, PySCF, on the same structures, in def2-TZVPPD, which has core potentials beyond Kr and otherwise no relativity.", "thermal_terms": "An ideal gas at 1 bar, of rigid rotors with PBE0-D3(BJ)'s unscaled harmonic vibrations. The entropy of modes under about 100 cm⁻¹ is damped by Grimme's formula. Only one conformer counts, so entropies and free energies of floppy molecules are rough. All the methods share these terms, and the spin–orbit shift.", "charges_and_bond_orders": "Intrinsic charges and spin populations come from our DFT code's own form of intrinsic atomic orbitals, and bond orders are Wiberg–Mayer indices in similar orbitals.", "spin_orbit_coupling": "Only degenerate radicals' first-order lowering is counted, from their PBE0 orbitals, or for a free atom from our DFT code's built-in PBE atom."}, "check_against_measurements": "On 30 measured exchange enthalpies (nearly all the mean, per ligand, of replacing all of a centre's halides, methyls or hydrides with HF or water), ωB97M-V is off by a mean of 5 kJ/mol (11%), and passes the marks that were set beforehand. Its changes between like molecules are 19% off, and 58 of the 58 clear ones have the right sign. The other methods' mean errors are PBE0-D3(BJ) 15% on 32, r²SCAN-D4 10% on 32, ωB97M(2) 9.7%, CCSD(T) 7.6%. Cases that the two ωB97M functionals were probably fitted to don't count for those.", "check_of_the_search": "Of 139 random reactions that were searched again, with 2.5 times the effort and other random starts, 0 of 263 species and 2 of 32 saddles came out over 4 kJ/mol lower. The largest fall in a barrier was 41 kJ/mol (13%). The reaction enthalpies moved by a mean of 0.1 kJ/mol (0.04%). That leaves out 1 whose repeat hadn't ended.", "products_less_reactants": {"enthalpy_at_298_K_kJ_per_mol": {"ωB97M-V": -66.4, "PBE0-D3(BJ)": -62.1, "r²SCAN-D4": -67.8, "ωB97M(2)": -67.3, "CCSD(T)": -67.5, "ωB97M-V in PySCF": -67.2}, "agreement": "The 6 values agree on its sign. They span 6 kJ/mol, or 9% of ωB97M-V's.", "its_parts_kJ_per_mol": {"ωB97M-V electronic energy": -65.9, "spin–orbit shift": 0.0, "PBE0-D3(BJ) zero-point energy": 0.3, "heating to 298 K": -0.8}, "PBE0-D3(BJ)_entropy_at_298_K_J_per_mol_K": -8, "ωB97M-V_Gibbs_energy_at_1_bar_kJ_per_mol": {"298 K": -64, "500 K": -63, "700 K": -61}, "D3(BJ)_dispersion's_part_of_PBE0's_value_kJ_per_mol": 1.8}, "barrier": {"path": "One step, in the reactant's spin, in which one molecule of the co-reactant binds to the centre, and passes a hydrogen to the leaving ligand's donor atom. No other mechanism was searched, and one may be faster. Any complex of the two reactants isn't calculated here. Where a Lewis acid meets a base such as NH3 or H2O, the barrier from their complex can be higher by 100 kJ/mol or more.", "search": "It's the lowest found in 32 tries with the learned potential OrbMol-v2, refined in PBE0-D3(BJ). Only the potential's own saddle, which lies close by, was followed downhill to both sides.", "check_against_measurements": "This kind of step is unchecked, as the check had no such case. A check on 9 measured activation energies (of β-hydride elimination from alkyls of B, Al and Ga, and of the decay of SiH4, Si2H6 and GeH4) missed its marks, as only 5 gave a saddle in PBE0. With ωB97M-V added for such saddles, 9 of the same cases give one, and ωB97M-V is off by a mean of 10 kJ/mol (6.3%), and most on Si2H6, whose saddle lies under its products. Its changes between like molecules are 83% off, and too few are clear for a verdict.", "from_the_separate_reactants_to_the_saddle_without_tunnelling": {"enthalpy_at_298_K_kJ_per_mol": {"ωB97M-V": 202.6, "PBE0-D3(BJ)": 193.3, "r²SCAN-D4": 192.1, "ωB97M(2)": 207.8, "CCSD(T)": 207.2, "ωB97M-V in PySCF": 201.7}, "agreement": "The 6 values agree on its sign. They span 16 kJ/mol, or 8% of ωB97M-V's.", "its_parts_kJ_per_mol": {"ωB97M-V electronic energy": 208.2, "spin–orbit shift": 0.0, "PBE0-D3(BJ) zero-point energy": -0.4, "heating to 298 K": -5.2}, "PBE0-D3(BJ)_entropy_at_298_K_J_per_mol_K": -156, "ωB97M-V_Gibbs_energy_at_1_bar_kJ_per_mol": {"298 K": 249, "500 K": 281, "700 K": 313}, "D3(BJ)_dispersion's_part_of_PBE0's_value_kJ_per_mol": -12.5}, "saddle_in_PBE0-D3(BJ)": {"imaginary_wavenumber_cm⁻¹": 752, "breaking": [{"bond": "N–H", "length_Å": 1.115, "order": 0.61}, {"bond": "Si–C", "length_Å": 2.476, "order": 0.28}], "forming": [{"bond": "C–H", "length_Å": 1.647, "order": 0.22}, {"bond": "Si–N", "length_Å": 1.9, "order": 0.54}], "moving_hydrogen's_intrinsic_charge_e": 0.32, "centre's_intrinsic_charge_e": 1.34, "atoms_Å": "Si 0.000 0.000 0.000; C 0.592 -0.687 -1.641; H 0.260 -1.723 -1.755; H 1.682 -0.673 -1.701; H 0.178 -0.129 -2.479; C 1.570 -0.201 1.061; H 1.401 -0.030 2.127; H 1.960 -1.218 0.950; H 2.368 0.472 0.741; C -2.224 -0.079 -1.086; H -3.124 0.330 -0.604; H -2.552 -0.940 -1.685; H -1.900 0.670 -1.815; C 1.935 3.422 -0.037; Si 0.392 3.023 0.948; C -0.821 4.441 0.782; C 0.855 2.829 2.752; N -0.440 1.630 0.318; H 1.689 3.577 -1.089; H 2.673 2.619 0.018; H 2.410 4.332 0.337; H -0.381 5.373 1.143; H -1.728 4.254 1.362; H -1.112 4.593 -0.260; H -0.011 2.530 3.347; H 1.221 3.780 3.147; H 1.642 2.087 2.897; H -1.321 1.873 -0.112; N -1.017 -1.279 0.970; H -1.774 -1.013 0.195; H -1.269 -0.979 1.904; H -0.672 -2.231 0.990"}}, "rates": {"method": "Transition-state theory for this one path, with no tunnelling or recrossing, for a free precursor molecule in 100 Pa of the co-reactant. It's capped where the step or its reverse would outrun the collisions of hard spheres 5 Å across. Where the two bind by over about 90 kJ/mol, most of the precursor can be held as their complex, and reacts more slowly than this. It's the forward rate alone, in the high-pressure limit, so a small molecule at a reactor's pressure can be far slower, and a surface far faster. The rates aren't checked against measurements, and an error of 10 kJ/mol changes one 8-fold at 300 °C. The methods share their entropies, whose error can be tenfold too, and isn't in the spread.", "200 °C": {"log10_of_the_rate_per_s": {"ωB97M-V": -20.6, "PBE0-D3(BJ)": -19.6, "r²SCAN-D4": -19.4, "ωB97M(2)": -21.2, "CCSD(T)": -21.1}, "spread_across_methods_in_powers_of_ten": 1.7, "in_ωB97M-V": {"set_by": "the saddle", "ΔH_kJ_per_mol": 203, "log10_of_the_prefactor_of_exp(−ΔH/RT)_per_s": 1.8}}, "300 °C": {"log10_of_the_rate_per_s": {"ωB97M-V": -16.6, "PBE0-D3(BJ)": -15.8, "r²SCAN-D4": -15.7, "ωB97M(2)": -17.1, "CCSD(T)": -17.1}, "spread_across_methods_in_powers_of_ten": 1.4, "in_ωB97M-V": {"set_by": "the saddle", "ΔH_kJ_per_mol": 204, "log10_of_the_prefactor_of_exp(−ΔH/RT)_per_s": 1.9}}, "400 °C": {"log10_of_the_rate_per_s": {"ωB97M-V": -13.8, "PBE0-D3(BJ)": -13.1, "r²SCAN-D4": -13.0, "ωB97M(2)": -14.2, "CCSD(T)": -14.2}, "spread_across_methods_in_powers_of_ten": 1.2, "in_ωB97M-V": {"set_by": "the saddle", "ΔH_kJ_per_mol": 204, "log10_of_the_prefactor_of_exp(−ΔH/RT)_per_s": 2.0}}}, "species": [{"species": "SiMe3(NHSiMe3)", "name": "hexamethyldisilazane (HMDS)", "formula": "C6H19NSi2", "spin": "singlet", "starts_relaxed": {"by the learned potential": 32, "by DFT, until clearly higher": 2}, "in_PBE0-D3(BJ)": {"bonds_to_the_centre": [{"ligand": "Me", "count": 3, "distances_Å": {"Si–C": 1.874}, "bond_order": 0.85, "relaxed_force_constant_N_per_m": 280, "ligand's_intrinsic_charge_e": -0.32}, {"ligand": "NHSiMe3", "count": 1, "distances_Å": {"Si–N": 1.733}, "bond_order": 0.86, "relaxed_force_constant_N_per_m": 394, "ligand's_intrinsic_charge_e": -0.37}], "angles_degrees": {"C–Si–C": [108, 109, 110], "C–Si–N": [108, 110, 112]}, "centre's_charge_e": {"intrinsic": 1.3, "Bader": 2.94}, "dipole_moment_D": 0.47, "highest_filled_level_eV": -6.8, "orbital_gap_eV": 6.47, "zero_point_energy_kJ_per_mol": 624.8, "entropy_at_298_K_J_per_mol_K": 520, "strongest_harmonic_infrared_bands_[cm⁻¹,km/mol]": [[857, 183], [867, 127], [947, 331], [1181, 253], [1273, 225]], "atoms_Å": "Si 0.000 0.000 0.000; C 0.710 0.277 -1.712; H 1.127 -0.645 -2.123; H 1.507 1.024 -1.689; H -0.061 0.635 -2.398; C 1.370 -0.615 1.118; H 0.992 -0.833 2.119; H 1.813 -1.529 0.716; H 2.173 0.120 1.216; C -1.372 -1.268 -0.102; H -1.780 -1.488 0.887; H -1.008 -2.204 -0.532; H -2.190 -0.913 -0.734; C 1.619 3.297 0.466; Si 0.067 2.828 1.403; C -1.168 4.233 1.353; C 0.532 2.477 3.183; N -0.678 1.454 0.655; H 1.390 3.550 -0.571; H 2.348 2.483 0.459; H 2.101 4.161 0.929; H -0.763 5.126 1.835; H -2.089 3.967 1.878; H -1.428 4.495 0.325; H -0.349 2.202 3.768; H 0.990 3.351 3.654; H 1.244 1.651 3.247; H -1.682 1.515 0.580"}}, {"species": "NH3", "name": "ammonia", "formula": "H3N", "smiles": "N", "spin": "singlet"}, {"species": "SiMe2(NH2)(NHSiMe3)", "name": "aminodimethyl(trimethylsilylamino)silane", "formula": "C5H18N2Si2", "spin": "singlet", "starts_relaxed": {"by the learned potential": 32, "by DFT, until clearly higher": 3}, "in_PBE0-D3(BJ)": {"bonds_to_the_centre": [{"ligand": "Me", "count": 2, "distances_Å": {"Si–C": 1.873}, "bond_order": 0.84, "relaxed_force_constant_N_per_m": 282, "ligand's_intrinsic_charge_e": -0.33}, {"ligand": "NH2", "count": 1, "distances_Å": {"Si–N": 1.727}, "bond_order": 0.86, "relaxed_force_constant_N_per_m": 373, "ligand's_intrinsic_charge_e": -0.38}, {"ligand": "NHSiMe3", "count": 1, "distances_Å": {"Si–N": 1.723}, "bond_order": 0.86, "relaxed_force_constant_N_per_m": 409, "ligand's_intrinsic_charge_e": -0.37}], "angles_degrees": {"C–Si–C": [109], "C–Si–N": [105, 107, 114, 115], "N–Si–N": [107]}, "centre's_charge_e": {"intrinsic": 1.4, "Bader": 3.02}, "dipole_moment_D": 0.81, "highest_filled_level_eV": -6.8, "orbital_gap_eV": 6.44, "zero_point_energy_kJ_per_mol": 598.2, "entropy_at_298_K_J_per_mol_K": 519, "strongest_harmonic_infrared_bands_[cm⁻¹,km/mol]": [[857, 174], [884, 151], [918, 180], [950, 310], [1184, 271]], "atoms_Å": "Si 0.000 0.000 0.000; C 1.382 -1.256 -0.138; H 1.030 -2.166 -0.630; H 1.762 -1.534 0.847; H 2.219 -0.868 -0.725; C -0.696 0.332 -1.702; H 0.091 0.683 -2.373; H -1.473 1.097 -1.667; H -1.127 -0.571 -2.142; N -1.351 -0.496 0.955; H -2.089 -1.036 0.536; H -1.220 -0.759 1.918; C -0.661 2.301 3.285; Si -0.125 2.727 1.541; C -1.637 3.218 0.557; C 1.106 4.137 1.608; N 0.669 1.389 0.771; H -1.111 3.163 3.784; H -1.402 1.499 3.270; H 0.188 1.969 3.887; H -2.337 2.381 0.495; H -1.370 3.520 -0.458; H -2.155 4.053 1.036; H 0.673 5.009 2.104; H 2.002 3.854 2.166; H 1.413 4.440 0.605; H 1.677 1.428 0.781"}}, {"species": "CH4", "name": "methane", "formula": "CH4", "smiles": "C", "spin": "singlet"}], "run_times": ["search over shapes, conformers and spins, with the learned potential OrbMol-v2, 4 runs (4 to 28 atoms): 11 to 103 s each on 4 vCPUs (AMD EPYC).", "PBE0-D3(BJ) relaxations and vibrations, in our DFT code (28 atoms): 66 s on 16 vCPUs (AMD EPYC).", "single points in four functionals, with PBE0's charges and bond orders, in our DFT code, 2 runs (28 to 32 atoms): 66 to 71 s each on 16 vCPUs (AMD EPYC).", "PBE0-D3(BJ) relaxations and vibrations, in our DFT code, 2 runs (4 to 5 atoms): 7 s each on 4 vCPUs (AMD EPYC).", "single points in four functionals, with PBE0's charges and bond orders, in our DFT code, 2 runs (4 to 5 atoms): 14 to 15 s each on 4 vCPUs (AMD EPYC).", "PBE0-D3(BJ) relaxations and vibrations, in our DFT code (27 atoms): 117 s on 8 vCPUs (AMD EPYC).", "single points in four functionals, with PBE0's charges and bond orders, in our DFT code (27 atoms): 101 s on 8 vCPUs (AMD EPYC).", "CCSD(T) in a triple-zeta basis, and MP2 in a quadruple-zeta one, in our DFT code (28 atoms): 27 s on one H200.", "CCSD(T) in a triple-zeta basis, and MP2 in a quadruple-zeta one, in our DFT code, 2 runs (4 to 5 atoms): 3 to 5 s each on 4 vCPUs (AMD EPYC).", "CCSD(T) in a triple-zeta basis, and MP2 in a quadruple-zeta one, in our DFT code (27 atoms): 428 s on 32 vCPUs (AMD EPYC).", "search for the saddle point, with the learned potential OrbMol-v2 (32 atoms): 641 s on 4 vCPUs (AMD EPYC).", "PBE0-D3(BJ) saddle search and vibrations, in our DFT code (32 atoms): 80 s on 16 vCPUs (AMD EPYC).", "CCSD(T) in a triple-zeta basis, and MP2 in a quadruple-zeta one, in our DFT code (32 atoms): 43 s on one H100."]}